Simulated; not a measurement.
{"formula": "TlNiAsO4", "space_group": "R-3", "property": "Bader charges", "method": {"name": "r²SCAN+U (U = 2.4 eV on Ni), with Bader's analysis of the density", "program": "our DFT code", "known_error": "In our tests on over 100 crystals, our DFT code's and VASP's mean charges of an element differed by 0.01 e in the median, and by about 0.3 e at most, in perchlorates, where our DFT code's match a calculation with all the electrons."}, "notes": ["A Bader charge is not an oxidation state: in a salt it's usually smaller, and in an alloy it also counts how the atoms share the space.", "Our own script averages the atoms' charges, and gives any maximum of the density on a bond between two like atoms of a non-metal or metalloid to those atoms.", "The values leave out spin–orbit coupling.", "The remaining notes are on the crystal's structure and ground state.", "In our tests on oxides of divalent Mn or Ni, the gap in r²SCAN with a U was mostly too narrow, by up to 1.8 eV.", "With spin–orbit coupling a gap in r²SCAN+U is usually too narrow, so it needn't be nearer the real one than the gap without.", "r²SCAN+U can choose the wrong magnetic order, or give one to a crystal that really has none."], "caution": "The crystal's structure or ground state is in some doubt; see the notes after the results.", "values": {"mean_charges_e": {"Tl": 0.8, "Ni": 1.39, "As": 2.77, "O": -1.24}, "mean_basin_volumes_Å3": {"Tl": 31.6, "Ni": 8.5, "As": 7.7, "O": 14.1}}, "structure": {"cell": {"a": 4.988, "c": 30.207}, "sites": [["Tl", "6c", 0, 0, 0.2115], ["Ni", "6c", 0, 0, 0.3346], ["As", "6c", 0, 0, 0.0574], ["O", "6c", 0, 0, 0.1128], ["O", "18f", 0.0048, 0.344, 0.6271]], "relaxed_in": "r²SCAN+U (U = 2.4 eV on Ni)", "starting_structure": "a calculated one from the Open Quantum Materials Database"}, "ground_state": {"method": "r²SCAN+U", "program": "our DFT code", "energy_above_hull_meV_per_atom": 0, "magnetic_order": "antiferromagnetic"}, "notes_on_the_results": {"notes": ["The basins leave out 4% of the cell, where the density is under 0.001 electrons per bohr³.", "The remaining notes are on the crystal's structure and ground state.", "The ground state's band edges weren't searched for again with spin–orbit coupling, so its gap with that may be too wide."]}, "run_times": {"this_property": ["Our DFT code, r²SCAN+U single point with Bader charges (28 atoms, 128 k-points, spin-polarised): 1.7 min on 16 vCPUs (Intel Xeon)."]}}